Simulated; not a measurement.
{"formula": "Li(NH3)B3H8", "space_group": "Cc", "property": "dielectric response", "method": {"name": "r²SCAN perturbation theory for the field, and r²SCAN+rVV10 finite displacements for the vibrations, at 0 K", "program": "dft", "known_error": "In our tests against measurements, in r²SCAN, electronic permittivities of main-group and closed-shell compounds were typically 4% too high (65 crystals), but no tested crystal was molecular or hydrogen-bonded."}, "notes": ["Harmonic stretches of bonds to H lie several per cent above the real ones.", "The indices and the reflectance, at normal incidence, hold well below the gap and above the vibrations, and the polarisability is by Clausius and Mossotti's relation. A single permittivity is a mean over directions, and the single index and the reflectance follow from the mean electronic permittivity. The principal indices are listed lowest first, and the birefringence is their spread.", "Tensors have x along a and y in the plane of a and b, and a Born tensor is that of the atom at its site's listed position, with a row for each direction of the field. An element's sites are numbered in the structure's order.", "The listed frequencies are harmonic, at Γ and transverse, with each degenerate set given once. Stability away from Γ wasn't calculated.", "The remaining notes are on the crystal's structure and ground state.", "The gap in r²SCAN+rVV10 is typically 20 to 30% too narrow, by our tests."], "caution": "Some of these results are doubtful; see the notes after them.", "values": {"static_permittivity": null, "electronic_permittivity": 2.37, "ionic_permittivity": null, "refractive_index": 1.54, "principal_refractive_indices": [1.534, 1.535, 1.552], "birefringence": 0.018, "reflectance_below_the_gap": 0.045, "electronic_polarisability_Å3_per_formula_unit": 10.1, "static_permittivity_tensor": null, "electronic_permittivity_tensor": [[2.39, 0, 0.03], [0, 2.36, 0], [0.03, 0, 2.37]], "born_charges_e": [{"site": "Li", "mean": 0.92, "tensor": [[0.73, 0.03, -0.17], [0.05, 0.92, -0.2], [-0.16, -0.14, 1.1]]}, {"site": "B1", "mean": 0.58, "tensor": [[0.79, 0.04, 0.16], [0.04, 0.5, -0.17], [0.17, -0.19, 0.44]]}, {"site": "B2", "mean": 0.07, "tensor": [[-0.19, -0.13, -0.12], [-0.15, 0.18, 0.03], [-0.12, 0.08, 0.24]]}, {"site": "B3", "mean": 0.06, "tensor": [[-0.03, -0.14, -0.16], [-0.18, 0.08, -0.19], [-0.2, -0.2, 0.14]]}, {"site": "N", "mean": -0.72, "tensor": [[-0.71, -0.07, 0.01], [-0.06, -0.83, 0.03], [-0.01, -0.01, -0.62]]}, {"site": "H1", "mean": -0.27, "tensor": [[-0.23, -0.01, 0.12], [-0.03, -0.14, 0.09], [0.11, 0.04, -0.43]]}, {"site": "H2", "mean": -0.23, "tensor": [[-0.15, -0.01, -0.02], [0.03, -0.38, -0.15], [0, -0.07, -0.17]]}, {"site": "H3", "mean": 0.28, "tensor": [[0.3, 0.04, 0.01], [0.02, 0.33, -0.1], [0.01, -0.17, 0.2]]}, {"site": "H4", "mean": -0.27, "tensor": [[-0.16, -0.17, 0.05], [-0.17, -0.37, 0.09], [0.03, 0.09, -0.27]]}, {"site": "H5", "mean": -0.27, "tensor": [[-0.11, 0.06, -0.01], [0.07, -0.16, 0.04], [0.04, -0.03, -0.53]]}, {"site": "H6", "mean": -0.11, "tensor": [[-0.18, 0.05, -0.12], [-0.14, -0.14, 0.11], [-0.01, 0.18, -0.01]]}, {"site": "H7", "mean": -0.26, "tensor": [[-0.2, -0.08, -0.05], [-0.07, -0.28, -0.2], [-0.01, -0.21, -0.3]]}, {"site": "H8", "mean": -0.25, "tensor": [[-0.32, 0, 0.2], [0.05, -0.11, 0.04], [0.18, 0.06, -0.31]]}, {"site": "H9", "mean": 0.27, "tensor": [[0.24, 0.01, 0.02], [0.02, 0.28, 0.01], [0.02, 0.01, 0.29]]}, {"site": "H10", "mean": -0.09, "tensor": [[-0.16, 0.17, 0.02], [-0.01, -0.12, -0.13], [-0.09, -0.05, 0.01]]}, {"site": "H11", "mean": 0.29, "tensor": [[0.38, 0.11, 0.05], [0.08, 0.24, -0.1], [0.04, -0.08, 0.24]]}], "infrared_active_frequencies_cm-1": [51, 51, 84, 87, 100, 109, 119, 135, 143, 148, 148, 149, 156, 162, 219, 235, 296, 299, 300, 317, 323, 337, 370, 382, 408, 464, 482, 483, 501, 504, 506, 549, 555, 683, 689, 761, 763, 818, 818, 828, 836, 876, 879, 885, 886, 888, 888, 1006, 1009, 1026, 1027, 1034, 1035, 1152, 1154, 1155, 1157, 1210, 1211, 1262, 1270, 1272, 1272, 1378, 1384, 1471, 1471, 1643, 1648, 1650, 1653, 2215, 2216, 2224, 2225, 2461, 2468, 2468, 2477, 2497, 2501, 2506, 2507, 2518, 2527, 2575, 2577, 3448, 3449, 3552, 3552, 3553, 3554], "permittivity_that_each_adds": null, "other_optical_frequencies_cm-1": [], "highest_polar_longitudinal_frequency_cm-1": 3555}, "structure": {"cell": {"a": 8.288, "b": 8.709, "c": 7.927, "beta": 109.76}, "sites": [["Li", "4a", 0, 0.1104, 0], ["B", "4a", 0.0521, 0.2383, 0.6235], ["B", "4a", 0.1317, 0.0704, 0.7589], ["B", "4a", 0.4072, 0.4011, 0.1602], ["N", "4a", 0.477, 0.1698, 0.5581], ["H", "4a", 0.065, 0.2408, 0.4767], ["H", "4a", 0.067, 0.3591, 0.6999], ["H", "4a", -0.0022, 0.3496, 0.1901], ["H", "4a", 0.1864, 0.0414, 0.2055], ["H", "4a", 0.1858, 0.0771, 0.9204], ["H", "4a", 0.2177, 0.1772, 0.7226], ["H", "4a", 0.332, 0.5063, 0.5473], ["H", "4a", 0.3339, 0.382, 0.2667], ["H", "4a", 0.3604, 0.1234, 0.4909], ["H", "4a", 0.3703, 0.2771, 0.0727], ["H", "4a", 0.5637, 0.1026, 0.528]], "relaxed_in": "r²SCAN+rVV10", "starting_structure": "a measured one from the Crystallography Open Database"}, "ground_state": {"method": "r²SCAN+rVV10", "program": "dft", "energy_above_hull_meV_per_atom": 78, "magnetic_order": "none"}, "notes_on_the_results": {"notes": ["The static permittivity is too unsure to count as a result. A polar vibration, at 51 cm⁻¹, is too near zero to tell whether the crystal would distort, since for such a vibration a real frequency under 60 cm⁻¹ can't be told from an imaginary one. As calculated, the static permittivity would be 3.87 along b, and from 3.42 to 3.80 in the plane of a and c, with a mean of 3.70. The polar vibrations' mean frequency, weighted by what each adds and taken over inverse squares, is only roughly 101 cm⁻¹.", "The lowest optical vibration's kinetic energy is 58% B and 31% H, and the highest one's 92% H.", "The remaining notes are on the crystal's structure and ground state.", "Its volume ends 11% smaller than in the measured structure from which it began. The calculation leaves out thermal and zero-point expansion."]}, "run_times": {"this_property": ["r²SCAN+rVV10 finite-difference Γ-point phonons with their ground state (32 atoms, 45 k-points): 2.5 min on 16 vCPUs (AMD EPYC).", "r²SCAN DFPT permittivity and Born charges with their ground state (32 atoms, 45 k-points, further k-points of its own for the field's response): 11 s on 16 vCPUs (AMD EPYC).", "Together these used 42 vCPU-minutes."]}}